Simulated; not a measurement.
{"formula": "ZrFe6Ga6", "space_group": "Immm", "property": "magnetocrystalline anisotropy and orbital moments", "method": {"name": "r²SCAN with spin–orbit coupling, in the projected form, by second variation, summed by tetrahedra, without the spins' canting", "program": "dft", "known_error": "On 20 ferromagnetic metals in our tests, given their measured structures and orders, it had the measured easy direction for 16 and the anisotropy constant within a factor of two for 10, but another order can reverse its sign. r²SCAN has no unique form for spins that can tilt. On 60 random magnets with small cells, in the DFT code but with smearing, older PAW data and coarser k-meshes, the spin–orbit part in its multicollinear form, which we trust less, differed from the projected form's by a median of 21%, and had the other sign for 6."}, "notes": ["The anisotropy field is 2K/M, the magnetic hardness is √(K/μ₀M²), and the bound on the energy product is for a coercivity as large as that field.", "The anisotropy is for 0 K, and includes the dipolar energy. We haven't tested the orbital moments against measurements.", "An element's sites are numbered as they come in the structure.", "The remaining notes are on the crystal's structure and ground state.", "r²SCAN can give a metal moments that are too large, or that the real one lacks, and can choose the wrong order."], "values": {"anisotropy_constant_MJ_per_m3": 0.24, "anisotropy_energy_meV_per_magnetic_atom": 0.045, "easy_axis": "a", "hard_axis": "b", "direction_is_clear_of_the_k_point_error": true, "anisotropy_field_T": 0.67, "magnetic_hardness_parameter": 0.61, "bound_on_the_energy_product_kJ_per_m3": 159, "spin_magnetisation_T": 0.89, "orbital_moments_μB": {"spins along a": {"Zr": -0.015, "Fe1": 0.062, "Fe2": 0.062, "Ga1": -0.002, "Ga2": -0.003, "Ga3": -0.002}, "spins along c": {"Zr": -0.019, "Fe1": 0.058, "Fe2": 0.059, "Ga1": -0.002, "Ga2": -0.003, "Ga3": -0.003}}}, "structure": {"cell": {"a": 4.984, "b": 8.472, "c": 8.575}, "sites": [["Zr", "2a", 0, 0, 0], ["Fe", "4h", 0, 0.258, 0.5], ["Fe", "8k", 0.25, 0.25, 0.25], ["Ga", "4g", 0, 0.3308, 0], ["Ga", "4i", 0, 0, 0.3426], ["Ga", "4j", 0.5, 0, 0.1803]], "relaxed_in": "r²SCAN", "starting_structure": "a calculated one from the Materials Project"}, "ground_state": {"method": "r²SCAN", "program": "dft", "energy_above_hull_meV_per_atom": 0, "magnetic_order": "ferromagnetic"}, "notes_on_the_results": {"notes": ["Spin–orbit coupling is added to the collinear state by second variation. In r²SCAN the spin moments within atomic spheres are Zr −0.17, Fe1 2.56, Fe2 2.53, Ga1 −0.05, Ga2 −0.08, Ga3 −0.08 μB.", "The easiest direction is a. Spins along c cost 0.045 meV per magnetic atom more, and along b, the hardest, 0.083. The barrier between the first two is K = 0.239 MJ/m³, to within about 0.017 from the k-points and how they are summed.", "In meV per magnetic atom, the energy along c less that along a is made of +0.043 from spin–orbit coupling in second variation with smearing, +0.003 from removing the smearing and −0.001 from the dipolar fields between the atoms (without a sample's shape). Half the change in each element's spin–orbit energy is Zr +0.004, Fe +0.038, Ga +0.000. That splits what two elements cause together equally between them, and would add up to the first part if second order were exact.", "Orbital moments are means over a site's atoms, projected on orthogonalised (Löwdin) atomic orbitals, in second variation, and positive where parallel to the atom's spin.", "The dipolar part is summed over the spin density of the run without spin–orbit coupling. It leaves out each atom's field on itself, taking an atom to be all the points that lie nearest to it.", "In its projected form, r²SCAN sees the spin density only along the direction that is being tested, so a tilt of the spins away from that direction has no exchange field. Symmetry lets the spins cant when they lie along some of these directions. The projected form leaves out the energy of that canting, which can exceed the whole anisotropy, and reverse its sign.", "The finest k-mesh has 2,592 points. The directions' energies are summed on it by tetrahedra, which have no smearing but converge more slowly with the k-mesh. The density, the spin and orbital moments and the elements' shares have a Gaussian smearing of 0.1 eV. The PAW data and the cutoff, of 561 eV, are the defaults of the DFT code."]}, "run_times": {"this_property": ["r²SCAN single point (13 atoms, 324 k-points, spin-polarised): 49 s on 8 vCPUs (Intel Xeon).", "NumPy and SciPy, dipolar sum over the spin density: 7 s on 8 vCPUs (Intel Xeon).", "r²SCAN single point with force-theorem magnetic anisotropy, continued from the converged state (13 atoms, 324 k-points, 2,592-point k-mesh for the non-self-consistent bands, spin-polarised): 5.8 min on 8 vCPUs (Intel Xeon).", "Together these used 54 vCPU-minutes."]}}